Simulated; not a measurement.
{"formula": "TcI4", "space_group": "P2/c", "property": "magnetic ordering temperature, exchange couplings and magnons", "method": {"name": "r²SCAN+rVV10 fit to collinear orders' energies, with a classical Monte Carlo", "program": "The DFT code and UppASD 6.0.2", "known_error": "On insulators in our tests, it came within a quarter of the measured ordering temperature for 8 of 17, and was mostly too high."}, "notes": ["These values belong to the calculated collinear order, which may well not be the real one, and another order would have others.", "The couplings are from the energies of collinear orders, with the relaxed crystal held. 17 runs were made, in cells of up to 20 atoms. The k-meshes have 30 to 60 points.", "The Curie–Weiss temperature is much rougher than an ordering temperature, and can have the wrong sign where couplings compete.", "A coupling's neighbours are the number of such pairs that an atom of its first site has, on average.", "With the same couplings, quantum spins S would have mean-field and Curie–Weiss temperatures (S + 1)/S times as large as these classical ones.", "The values leave out spin–orbit coupling.", "The remaining notes are on the crystal's structure and ground state.", "Without a U, the gap in r²SCAN+rVV10 of a compound with moments on an open d shell can be several times too narrow.", "With spin–orbit coupling a gap in r²SCAN+rVV10 is usually too narrow, so it needn't be nearer the real one than the gap without.", "r²SCAN+rVV10 can choose the wrong magnetic order, or give one to a crystal that really has none."], "caution": "Some of these results are doubtful; see the notes after them.", "values": {"neel_temperature_K": null, "mean_field_temperature_K": null, "curie_weiss_temperature_K": -179, "model_keeps_the_order": null, "magnon_bandwidth_meV": null, "mean_spins_with_what_they_induce_μB": {"Tc": 3.0}, "chief_couplings": [{"pair": "Tc–Tc", "distance_Å": 4.1, "neighbours": 2, "spins": "parallel", "J_meV": 0.7}, {"pair": "Tc–Tc", "distance_Å": 6.72, "neighbours": 2, "spins": "opposed", "J_meV": -12.5}, {"pair": "Tc–Tc", "distance_Å": 6.84, "neighbours": 2, "spins": "parallel", "J_meV": -5.6}, {"pair": "Tc–Tc", "distance_Å": 6.92, "neighbours": 2, "spins": "opposed", "J_meV": -2.3}, {"pair": "Tc–Tc", "distance_Å": 7.08, "neighbours": 2, "spins": "opposed", "J_meV": -1.3}, {"pair": "Tc–Tc", "distance_Å": 8.05, "neighbours": 2, "spins": "opposed", "J_meV": -0.7}, {"pair": "Tc–Tc", "distance_Å": 8.08, "neighbours": 2, "spins": "opposed", "J_meV": -1.3}]}, "structure": {"cell": {"a": 6.922, "b": 8.047, "c": 6.843, "beta": 108.08}, "sites": [["Tc", "2e", 0, 0.1409, 0.25], ["I", "4g", 0.2327, 0.116, 0.9934], ["I", "4g", 0.2504, 0.3644, 0.4721]], "relaxed_in": "r²SCAN+rVV10", "starting_structure": "a calculated one from the Alexandria database"}, "ground_state": {"method": "r²SCAN+rVV10", "program": "dft", "energy_above_hull_meV_per_atom": 0, "magnetic_order": "antiferromagnetic"}, "notes_on_the_results": {"notes": ["They are fitted to E = −Σ J e·e over pairs of unit vectors, so a positive J favours parallel spins. There are 7 couplings, out to 8.1 Å, which take in those of longer bonds. The fit misses the energies by 0.45 meV per spin, where those energies span 37 meV per spin. So large a misfit could hide weak couplings that matter, so the results are rough.", "All of one atom's couplings add up to: Tc +26.4 meV. In such a sum each counts as positive where it favours this order. In the model, parallel spins lie 36 meV per spin above this order, with the structure held.", "Cooled in UppASD, the model ends in a spiral or canted state, 0.76 meV per spin below this order. That gain is 5.5% of the cooled state's energy. In that state the Tc–Tc pairs at 6.72 Å that are opposed in this order have a mean cosine of −0.71, and the Tc–Tc pairs at 6.84 Å that are parallel in this order have a mean cosine of 0.00. The gain is under twice what the fit misses its own energies by, so it doesn't show which state is really lower.", "In a classical Monte Carlo (UppASD) the cooled state orders at 53 K, against 106 K in mean field. Since that state isn't the collinear order that was calculated, neither of its temperatures is given as a value.", "The remaining notes are on the crystal's structure and ground state.", "The ground state's band edges weren't searched for again with spin–orbit coupling, so its gap with that may be too wide."]}, "run_times": {"this_property": ["r²SCAN+rVV10 single point, 17 runs (spin-polarised): from 14 s (20 atoms, 30 k-points) to 43 s (20 atoms, 36 k-points) on 16 vCPUs, summing to 7.7 min.", "UppASD, classical Heisenberg Monte Carlo temperature scan with the model's ground state (4 spins and 28 couplings per cell, supercells of some thousands of spins): 48 s on 16 vCPUs (AMD EPYC).", "Together these used 2.3 vCPU-hours."]}}